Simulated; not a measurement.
{"formula": "In2V2O7", "space_group": "Cm", "property": "lattice thermal conductivity", "of": {"temperature_K": 300}, "method": {"name": "harmonic phonons by finite displacements in r²SCAN+U", "program": "Our DFT code for the forces and phonopy 4.13 for the interpolation, with our own scripts for the force constants and sums", "known_error": "In our tests of r²SCAN, 11 of 136 crystals with a measured structure had an imaginary mode, and in 7 crystals whose lowest mode was at 20i to 73i cm⁻¹, VASP's lay within 9 cm⁻¹ of it."}, "notes": ["Wavevectors q are in the reciprocal axes of the conventional cell.", "The remaining notes are on the crystal's structure and ground state.", "The crystal's structure is within 0.1 Å of space group C2/m.", "r²SCAN+U can choose the wrong magnetic order, or give one to a crystal that really has none.", "A U can give moments to a compound with one d electron that really has none, as it does the metal SrVO₃, and VO₂, whose ions really pair.", "With a U, an order of the d orbitals can distort a crystal far more than it really does."], "caution": "Some of these results are doubtful; see the notes after them.", "values": {"conductivity_W_per_m_K": null}, "structure": {"cell": {"a": 6.355, "b": 9.128, "c": 5.142, "beta": 100.13}, "sites": [["In", "4b", 0, 0.187, 0], ["V", "2a", 0.2478, 0, 0.6016], ["V", "2a", 0.7478, 0, 0.397], ["O", "2a", 0.0725, 0, 0.2741], ["O", "2a", 0.5008, 0, 0.5006], ["O", "2a", 0.9277, 0, 0.7229], ["O", "4b", 0.2301, 0.3325, 0.2127], ["O", "4b", 0.2712, 0.1662, 0.7982]], "relaxed_in": "r²SCAN+U (U = 1 eV on V)", "starting_structure": "a calculated one from the Alexandria database"}, "ground_state": {"method": "r²SCAN+U", "program": "our DFT code", "energy_above_hull_meV_per_atom": 26, "magnetic_order": "ferromagnetic", "kind_of_order_is_decided_in_this_method": false}, "notes_on_the_results": {"notes": ["No conductivity was calculated, since the Boltzmann equation needs every phonon to be real.", "There are imaginary modes at 2 of the 6 wavevectors that were calculated. The lowest calculated mode is 77i cm⁻¹ at q = (1/2, 1/2, 1/2). It has 53% of its kinetic energy on V, 35% on O and 12% on In. So the crystal would distort at 0 K, unless zero-point motion prevents it. Heat can make such a structure stable, which harmonic phonons can't show.", "Its d or f orbitals are ordered, and how its modes split depends on which of their states the search found.", "The remaining notes are on the crystal's structure and ground state.", "The crystal's relaxation began in space group C2/m with 11 atoms in the primitive cell, and didn't keep that symmetry.", "The magnetic order is undecided, since the lowest states are too close to rank with confidence.", "The gap depends on the order: in r²SCAN+U and on the same k-points, another state, with opposed spins and no net moment, has a gap that is 0.28 eV wider."]}, "run_times": {"this_property": ["Our DFT code, r²SCAN+U single point, 162 runs (spin-polarised): from 34 s (11 atoms, 360 k-points) to 3.2 min (22 atoms, 180 k-points) on 16 vCPUs, summing to 4.0 h.", "Our DFT code, PBEsol+U single point, 5 runs (11 atoms, spin-polarised): from 5 s (36 k-points, light settings) to 38 s (288 k-points) on 4 vCPUs, summing to 79 s.", "Our DFT code, PBEsol+U search for the lowest filling of the orbitals, 2 runs (11 atoms, 3×3×3 k-mesh, spin-polarised, light settings): 9 to 40 s each on 4 vCPUs (Intel Xeon 6975P-C).", "Our DFT code, PBEsol+U relaxation (11 atoms, 144 k-points, spin-polarised, 8 steps): 25 s on 4 vCPUs (AMD EPYC 9R45).", "Our DFT code, PBEsol+U relaxation (11 atoms, 288 k-points, spin-polarised, 2 steps): 12 s on 16 vCPUs (AMD EPYC).", "Our DFT code, PBEsol+U single point with band energies, 2 runs (11 atoms, 288 k-points, spin-polarised): 32 s (bands at 21 k-points) and 55 s (bands at 243 k-points) on 4 vCPUs (AMD EPYC 9R45).", "Our DFT code, PBEsol+U DFPT permittivity and Born charges with their ground state (11 atoms, 288 k-points, 288-point k-mesh for the field's response in a reduced basis, 1,408-point k-mesh for the sum of the electric susceptibility, spin-polarised): 3.0 min on one H100 GPU.", "phonopy, phonon spectrum and thermal properties from given force constants (11 atoms): 3 s on 4 vCPUs (AMD EPYC).", "phonopy, phonon density of states from given force constants (11 atoms): 3 s on 4 vCPUs (AMD EPYC).", "Together these used 65 vCPU-hours and 3.0 min of an H100."]}}